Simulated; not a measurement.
{"step": "SiICH3* → SiCH3* + I*", "face": "tetragonal WSi₂(112)", "about": "Part of a network of reactions for the thermal atomic layer deposition of WSi2 on itself. The slab was cut from the crystal at rev-vdW-DF2's lattice (a = 3.226, c = 7.858 Å), and is 8.4 Å thick, with its lowest 57% of atoms held and Si outermost. In rev-vdW-DF2 it had the lowest surface energy of 19 endings of 9 low-index faces that aren't polar, each in its smallest cell, at chemical potentials midway between those of the film's equilibria with its two neighbouring solids. In rev-vdW-DF2's tests of this slab with Cl, CO and an adatom, a finer k-mesh than the energies' moved an energy of adsorption by up to 0.005 eV (0.3%), a wider cell (where the site was the same) by 0.04 eV (2.4%), and more held layers by 0.09 eV (5.5%), where the percentages are of those energies' mean size. Its outer atoms shift off their symmetric places, in patterns that lie within 0.02 eV a cell of one another. The film is taken to be this form of the crystal, though it may grow in another, or be amorphous.", "method": "Plane-wave PAW DFT in our DFT code. rev-vdW-DF2 made the structures and vibrations, from starts that learned potentials proposed, and r²SCAN+rVV10, optB88-vdW and RPBE are single points on those structures. optB88-vdW is close kin to rev-vdW-DF2, so their agreement shows little, and RPBE has no dispersion, so it binds large fragments too weakly. A star marks what is adsorbed. Each fragment is alone in its cell on a clean face, where a film that grows is crowded and rough. Energies are electronic, with no zero-point energy unless they say so. The slab is W24Si60, with its lowest 48 atoms held, in a cell of 1.24 nm² by 25 Å, with a dipole correction. Its k-mesh is 2×2 shifted for structures and 3×3 for energies, which are extrapolated from a Gaussian smearing of 0.2 eV. Each energy had a search for lower electronic states. rev-vdW-DF2's also tested for a magnet, and the other methods have spin only where it found one. Wavenumbers are with the slab held still, so by the reduced mass the stretch of a bond to one of its atoms is too low, by up to about half where that atom is much the lighter. Reactants and products are each at their lowest found, and apart, from runs that aren't among those timed here. Atoms count as bonded within 1.22 times the sum of their covalent radii plus 0.1 Å, and hollows of different stacking aren't told apart.", "search": "The learned potential PET-MAD began 18 scans and 40 guesses with the bonds half made, and refined the lowest, which it also tried at 24 other places. Another learned potential climbed from 32 copies of the lowest tops. DFT tried 2 of the lowest paths, and a lower one may exist. Moves between sites and conformers are taken to be faster than the step. One calculator jumped between all these structures, which is the likely cause of any warning on its trajectory's energy.", "known_errors": ["Against 15 barriers of small molecules on Ru, Rh, Ir and NiAl, derived from measurements (three are those of functionals that match molecular beams, one of them RPBE), the mean absolute error was 0.41 eV (46% of the mean size) in rev-vdW-DF2, 0.50 (55%) in r²SCAN+rVV10, 0.35 (39%) in optB88-vdW and 0.16 (18%) in RPBE. On average rev-vdW-DF2 put the 7 from the gas 0.56 eV (77%) too low, the 5 splittings on the surface 0.29 eV (31%) too low and the 3 recombinations 0.28 eV (22%) too high. In rev-vdW-DF2, 29 differences between them of over 0.2 eV (0.87 on average) were 58% off, and 86% had the right sign. So rev-vdW-DF2 missed our pass mark (0.2 eV and 25%, with differences under 50% off and 85% right in sign). RPBE met it. Trends between faces are barely tested. No measured case had a halogen, a precursor or a large ligand, or was on Mo or a silicide.", "A random 162 steps were searched again on PET-MAD alone, about three times as hard and from another seed. In rev-vdW-DF2 its top was over 0.1 eV lower (about 14% of a typical barrier) in 24, and that much higher in 11. Only 10 of the lower ones were converged saddles that lead to the products, and those were at most 0.5 eV lower.", "As a test of the program alone, VASP made r²SCAN+rVV10 single points on the same structures for 1099 steps of smaller fragments without spin. Its barriers differed from our DFT code's by a mean 0.004 eV (0.6% of their mean size), and by at most 0.03."], "outcome": "The top is a saddle that was converged on DFT's forces, with a negative curvature along its mode. DFT relaxations from its two sides gave the structures before and after it. Those could stop at 0.05 eV/Å, so either may be a shelf and no true minimum. The saddle's mode hardly changes the reacting Si–I distance, so it's mainly another motion, such as a turn, a slide or an approach to the slab.", "top_above_the_reactants_eV": {"rev-vdW-DF2": 0.13, "r²SCAN+rVV10": 0.18, "optB88-vdW": 0.15, "RPBE": 0.15, "range": "0.05 eV, 33% of their mean size (0.05 eV without RPBE)"}, "reaction_energy_eV": {"rev-vdW-DF2": -0.28, "r²SCAN+rVV10": -0.34, "optB88-vdW": -0.28, "RPBE": -0.42, "range": "0.14 eV, 42% of their mean size (0.06 eV without RPBE)", "signs": "agree"}, "rates": {"about": "By transition-state theory, at kT/h over the highest in free energy of the top and the two sides, with no tunnelling, diffusion or count of equivalent paths. Where two fragments meet, a constant is per site, and is to be multiplied by both coverages. The adsorbate's atoms vibrate harmonically on a rigid slab, with imaginary modes and those under 50 cm⁻¹ raised to that, which understates the entropy of what is loosely bound.", "°C": [200, 300, 400], "forward": {"rev-vdW-DF2_zero_point_change_to_the_top_eV": -0.01, "rev-vdW-DF2_prefactor_over_the_top_at_300_°C_per_s": "2.4e+12", "log10_rate_constant_per_s": {"rev-vdW-DF2": [11.1, 11.3, 11.5], "r²SCAN+rVV10": [10.6, 10.9, 11.2], "optB88-vdW": [10.9, 11.1, 11.3], "RPBE": [10.9, 11.1, 11.3], "range": [0.5, 0.4, 0.3], "range_without_RPBE": [0.5, 0.4, 0.3]}}, "backward": {"rev-vdW-DF2_zero_point_change_to_the_top_eV": -0.01, "rev-vdW-DF2_prefactor_over_the_top_at_300_°C_per_s": "1.6e+12", "log10_rate_constant_per_s": {"rev-vdW-DF2": [7.9, 8.6, 9.2], "r²SCAN+rVV10": [6.8, 7.7, 8.4], "optB88-vdW": [7.7, 8.5, 9.1], "RPBE": [6.2, 7.2, 8.0], "range": [1.7, 1.4, 1.2], "range_without_RPBE": [1.1, 0.9, 0.8]}}}, "in_rev-vdW-DF2": {"apart": {"SiICH3*": "Si to 1 Si and 1 W", "SiCH3*": "Si to 2 Si and 1 W", "I*": "I to 1 Si"}, "along_the_path": {"before": {"eV_against_the_top_on_the_structures_mesh": -0.02, "parting_Si5–I6_Å": 2.56, "bonded": "Si to 2 Si and 1 W"}, "top": {"eV_against_the_top_on_the_structures_mesh": 0.0, "parting_Si5–I6_Å": 2.62, "bonded": "Si to 2 Si and 1 W"}, "after": {"eV_against_the_top_on_the_structures_mesh": -0.51, "parting_Si5–I6_Å": 3.95, "bonded": "Si to 2 Si and 1 W; I to 1 Si"}}, "at_the_top": {"bonds_to_the_slab_Å": {"Si5–Si(s)": [2.35, 2.82], "Si5–W(s)": [2.55]}, "own_bonds_Å": {"C1–H2": 1.1, "C1–H3": 1.1, "C1–H4": 1.1, "C1–Si5": 1.89, "Si5–I6": 2.62}, "bader_charge_e": -0.09, "bader_charges_e": {"C1": -0.71, "H2": 0.02, "H3": 0.03, "H4": 0.03, "Si5": 0.98, "I6": -0.44}, "work_function_eV": {"clean": 4.63, "with_it": 4.6}, "d_band_centre_of_the_bonded_atoms_when_clean_eV": -0.31, "largest_move_of_a_slab_atom_Å": 0.37, "wavenumbers_cm-1": "16i 42 71 90 125 202 211 246 302 667 746 769 1220 1384 1392 2935 3011 3027", "structure_Å": "C1 0.00 0.00 2.56; H2 -0.07 1.08 2.35; H3 0.40 -0.14 3.57; H4 -1.01 -0.43 2.52; Si5 1.12 -0.89 1.32; I6 1.48 -3.12 2.63; W(s) 0.92 -1.41 -1.17; Si(s) 0.10 0.97 -0.55; Si(s) 3.01 0.00 0.24"}}, "run_times": ["a search for a fragment's poses with the learned potential PET-MAD (90 atoms): 669 s on 16 vCPUs (Intel Xeon).", "a search for a step's saddles with the learned potential PET-MAD (90 atoms): 653 s on 16 vCPUs (Intel Xeon).", "rev-vdW-DF2 search for a saddle and its ends in our DFT code, with the learned potential PET-MAD choosing the steps (90 atoms): 1,280 s on 16 vCPUs (Intel Xeon).", "rev-vdW-DF2 relaxation of a slab in our DFT code (84 atoms): 26 s on 16 vCPUs (AMD EPYC).", "rev-vdW-DF2 single point on a slab in our DFT code, with a search for lower electronic states, 3 runs (84 to 90 atoms): 16 to 652 s each on 16 vCPUs (AMD EPYC, Intel Xeon).", "r²SCAN+rVV10 single point on a slab in our DFT code, with a search for lower electronic states, 2 runs (84 to 90 atoms): 82 to 165 s each on 16 vCPUs (AMD EPYC, Intel Xeon).", "optB88-vdW single point on a slab in our DFT code, with a search for lower electronic states, 2 runs (84 to 90 atoms): 29 to 399 s each on 16 vCPUs (AMD EPYC, Intel Xeon).", "RPBE single point on a slab in our DFT code, with a search for lower electronic states, 2 runs (84 to 90 atoms): 19 to 45 s each on 16 vCPUs (AMD EPYC, Intel Xeon).", "searches for saddles and their ends with a learned potential, and not DFT (90 atoms): 17 s on one shared H100.", "rev-vdW-DF2 force constants of an adsorbate by finite differences in our DFT code (90 atoms): 807 s on 16 vCPUs (Intel Xeon)."]}